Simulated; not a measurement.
{"step": "SiHN(C(CH3)(NCH3))(CH3)* → Me-amd* + SiH*", "abbreviations": {"Me-amd": "N,N'-dimethylacetamidinate, C4H9N2"}, "face": "NiSi₂(111)", "about": "Part of a network of reactions for the thermal atomic layer deposition of NiSi2 on itself. The slab was cut from the crystal at rev-vdW-DF2's lattice (a = 5.437 Å), and is 10.9 Å thick, with its lowest 50% of atoms held and Si outermost. In rev-vdW-DF2 it had the lowest surface energy of 18 endings of 9 low-index faces that aren't polar, each in its smallest cell, at chemical potentials midway between those of the film's equilibria with its two neighbouring solids. In rev-vdW-DF2's tests of this slab with Cl, CO and an adatom, a finer k-mesh than the energies' moved an energy of adsorption by up to 0.02 eV (2.5%), a wider cell (where the site was the same) by 0.009 eV (1.1%), and more held layers by 0.01 eV (1.2%), where the percentages are of those energies' mean size.", "method": "Plane-wave PAW DFT in our DFT code. rev-vdW-DF2 made the structures and vibrations, from starts that learned potentials proposed, and r²SCAN+rVV10, optB88-vdW and RPBE are single points on those structures. optB88-vdW is close kin to rev-vdW-DF2, so their agreement shows little, and RPBE has no dispersion, so it binds large fragments too weakly. A star marks what is adsorbed. Each fragment is alone in its cell on a clean face, where a film that grows is crowded and rough. Energies are electronic, with no zero-point energy unless they say so. The slab is Ni36Si72, with its lowest 54 atoms held, in a cell of 1.15 nm² by 30 Å, with a dipole correction. Its k-mesh is 2×2 shifted for structures and 3×3 shifted for energies, which are extrapolated from a Gaussian smearing of 0.2 eV. Each energy had a search for lower electronic states. rev-vdW-DF2's also tested for a magnet, and the other methods have spin only where it found one. Wavenumbers are with the slab held still, so by the reduced mass the stretch of a bond to one of its atoms is too low, by up to about half where that atom is much the lighter. Reactants and products are each at their lowest found, and apart, from runs that aren't among those timed here. Atoms count as bonded within 1.22 times the sum of their covalent radii plus 0.1 Å, and hollows of different stacking aren't told apart.", "search": "The learned potential PET-MAD began 18 scans and 40 guesses with the bonds half made, and refined the lowest, which it also tried at 24 other places. Another learned potential climbed from 32 copies of the lowest tops. DFT tried 4 of the lowest paths, and a lower one may exist. Moves between sites and conformers are taken to be faster than the step. One calculator jumped between all these structures, which is the likely cause of any warning on its trajectory's energy.", "known_errors": ["Against 15 barriers of small molecules on Ru, Rh, Ir and NiAl, derived from measurements (three are those of functionals that match molecular beams, one of them RPBE), the mean absolute error was 0.41 eV (46% of the mean size) in rev-vdW-DF2, 0.50 (55%) in r²SCAN+rVV10, 0.35 (39%) in optB88-vdW and 0.16 (18%) in RPBE. On average rev-vdW-DF2 put the 7 from the gas 0.56 eV (77%) too low, the 5 splittings on the surface 0.29 eV (31%) too low and the 3 recombinations 0.28 eV (22%) too high. In rev-vdW-DF2, 29 differences between them of over 0.2 eV (0.87 on average) were 58% off, and 86% had the right sign. So rev-vdW-DF2 missed our pass mark (0.2 eV and 25%, with differences under 50% off and 85% right in sign). RPBE met it. Trends between faces are barely tested. No measured case had a halogen, a precursor or a large ligand, or was on Mo or a silicide.", "A random 162 steps were searched again on PET-MAD alone, about three times as hard and from another seed. In rev-vdW-DF2 its top was over 0.1 eV lower (about 14% of a typical barrier) in 24, and that much higher in 11. Only 10 of the lower ones were converged saddles that lead to the products, and those were at most 0.5 eV lower.", "As a test of the program alone, VASP made r²SCAN+rVV10 single points on the same structures for 1099 steps of smaller fragments without spin. Its barriers differed from our DFT code's by a mean 0.004 eV (0.6% of their mean size), and by at most 0.03."], "outcome": "The top is a saddle that was converged on DFT's forces, with a negative curvature along its mode. DFT relaxations from its two sides gave the structures before and after it. Those could stop at 0.05 eV/Å, so either may be a shelf and no true minimum.", "top_above_the_reactants_eV": {"rev-vdW-DF2": 0.72, "r²SCAN+rVV10": 0.86, "optB88-vdW": 0.67, "RPBE": 0.54, "range": "0.32 eV, 46% of their mean size (0.19 eV without RPBE)"}, "reaction_energy_eV": {"rev-vdW-DF2": 0.01, "r²SCAN+rVV10": 0.07, "optB88-vdW": -0.01, "RPBE": -0.15, "range": "0.22 eV, of values near zero (0.08 eV without RPBE)", "signs": "differ, but only by RPBE's"}, "rates": {"about": "By transition-state theory, at kT/h over the highest in free energy of the top and the two sides, with no tunnelling, diffusion or count of equivalent paths. Where two fragments meet, a constant is per site, and is to be multiplied by both coverages. The adsorbate's atoms vibrate harmonically on a rigid slab, with imaginary modes and those under 50 cm⁻¹ raised to that, which understates the entropy of what is loosely bound.", "°C": [200, 300, 400], "forward": {"rev-vdW-DF2_zero_point_change_to_the_top_eV": -0.11, "rev-vdW-DF2_prefactor_over_the_top_at_300_°C_per_s": "2.9e+13", "log10_rate_constant_per_s": {"rev-vdW-DF2": [6.8, 8.0, 8.9], "r²SCAN+rVV10": [5.4, 6.9, 7.9], "optB88-vdW": [7.3, 8.5, 9.3], "RPBE": [8.8, 9.7, 10.3], "range": [3.4, 2.8, 2.4], "range_without_RPBE": [1.9, 1.6, 1.4]}}, "backward": {"rev-vdW-DF2_zero_point_change_to_the_top_eV": -0.07, "rev-vdW-DF2_prefactor_over_the_top_at_300_°C_per_s": "2.1e+13", "log10_rate_constant_per_s": {"rev-vdW-DF2": [6.4, 7.7, 8.6], "r²SCAN+rVV10": [5.6, 7.0, 8.0], "optB88-vdW": [6.6, 7.9, 8.7], "RPBE": [6.6, 7.9, 8.7], "range": [1.0, 0.9, 0.7], "range_without_RPBE": [1.0, 0.9, 0.7]}}}, "in_rev-vdW-DF2": {"apart": {"SiHN(C(CH3)(NCH3))(CH3)*": "N to 1 Si; Si to 1 Ni and 1 Si", "Me-amd*": "N to 1 Si (×2)", "SiH*": "Si to 1 Ni and 2 Si"}, "along_the_path": {"before": {"eV_against_the_top_on_the_structures_mesh": -0.59, "parting_N11–Si16_Å": 1.9, "bonded": "N to 1 Si; Si to 1 Ni and 2 Si"}, "top": {"eV_against_the_top_on_the_structures_mesh": 0.0, "parting_N11–Si16_Å": 2.99, "bonded": "N to 1 Si; Si to 1 Ni and 2 Si"}, "after": {"eV_against_the_top_on_the_structures_mesh": -0.01, "parting_N11–Si16_Å": 3.39, "bonded": "N to 1 Si; Si to 1 Ni and 2 Si"}}, "at_the_top": {"bonds_to_the_slab_Å": {"N5–Si(s)": [1.78], "Si16–Si(s)": [2.36, 2.39], "Si16–Ni(s)": [2.42]}, "own_bonds_Å": {"C1–N5": 1.46, "N5–C6": 1.4, "C6–C7": 1.51, "C6–N11": 1.29, "N11–C12": 1.45, "Si16–H17": 1.51}, "bader_charge_e": -0.64, "bader_charges_e": {"C1": 0.32, "N5": -1.42, "C6": 1.04, "C7": 0.01, "N11": -1.13, "C12": 0.34, "Si16": 0.72}, "work_function_eV": {"clean": 4.74, "with_it": 3.93}, "d_band_centre_of_the_bonded_atoms_when_clean_eV": -2.67, "largest_move_of_a_slab_atom_Å": 0.17, "wavenumbers_cm-1": "31i 48 70 96 103 108 128 150 181 194 237 256 266 286 318 369 377 500 522 547 628 812 952 994 1027 1057 1085 1099 1110 1151 1276 1343 1377 1402 1420 1426 1431 1434 1437 1446 1599 2027 2887 2891 2931 2935 2947 2972 2990 2994 3056", "structure_Å": "C1 0.00 0.00 2.48; H2 -0.18 -0.32 3.52; H3 0.33 -0.89 1.91; H4 0.83 0.73 2.47; N5 -1.23 0.52 1.89; C6 -2.12 1.18 2.74; C7 -1.55 2.12 3.77; H8 -1.95 1.91 4.77; H9 -0.46 2.10 3.80; H10 -1.86 3.15 3.50; N11 -3.38 1.01 2.55; C12 -4.34 1.80 3.29; H13 -5.36 1.50 3.01; H14 -4.24 2.88 3.07; H15 -4.24 1.68 4.39; Si16 -4.79 -1.39 1.45; H17 -5.79 -1.94 2.43; Si(s) -1.44 0.48 0.12; Ni(s) -5.32 -1.77 -0.88; Si(s) -3.35 -2.77 0.13; Si(s) -5.25 0.46 0.06"}}, "run_times": ["a search for a fragment's poses with the learned potential PET-MAD (125 atoms): 1,071 s on 16 vCPUs (Intel Xeon).", "a search for a step's saddles with the learned potential PET-MAD (125 atoms): 2,378 s on 16 vCPUs (Intel Xeon).", "rev-vdW-DF2 search for a saddle and its ends in our DFT code, with the learned potential PET-MAD choosing the steps, 2 runs (125 atoms): 1,112 to 1,243 s each on 16 vCPUs (AMD EPYC, Intel Xeon).", "rev-vdW-DF2 relaxation of a slab in our DFT code (108 atoms): 33 s on 16 vCPUs (AMD EPYC).", "rev-vdW-DF2 single point on a slab in our DFT code, with a search for lower electronic states, 3 runs (108 to 125 atoms): 26 to 548 s each on 16 vCPUs (AMD EPYC, Intel Xeon).", "r²SCAN+rVV10 single point on a slab in our DFT code, with a search for lower electronic states, 2 runs (108 to 125 atoms): 154 to 269 s each on 16 vCPUs (AMD EPYC).", "optB88-vdW single point on a slab in our DFT code, with a search for lower electronic states, 2 runs (108 to 125 atoms): 47 to 104 s each on 16 vCPUs (AMD EPYC, Intel Xeon).", "RPBE single point on a slab in our DFT code, with a search for lower electronic states, 2 runs (108 to 125 atoms): 34 to 63 s each on 16 vCPUs (AMD EPYC).", "searches for saddles and their ends with a learned potential, and not DFT (125 atoms): 8 s on one shared H100.", "rev-vdW-DF2 force constants of an adsorbate by finite differences in our DFT code, 3 runs (125 atoms): 615 to 1,884 s each on 16 vCPUs (AMD EPYC, Intel Xeon)."]}